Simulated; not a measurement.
{"material": "amorphous SiO₂/largely crystalline HfO₂ with an oxide layer of 75% U and 25% Be", "family": "dipole layers between amorphous silica and largely crystalline hafnia", "design": {"dopant": "Be", "codopant": "U", "share": 75}, "added_cations_1e14_per_cm2": {"Be": 1.81, "U": 5.44}, "method": "Learned potentials made this structure. NEP89 quenched the two films, and PET-MAD relaxed them, and then, with every mass set to 25 u, melted the middle of the stack at 5000 K, held it at 3200 K for 4.5 ps, cooled it to 1400 K in 9 ps and then to 100 K, and relaxed it. r²SCAN at 500 eV (PAW, Γ point, dipole correction) then relaxed it for up to 12 steps, towards 0.12 eV/Å. Atoms tagged 0 stayed where the potentials put them, and those tagged 2 moved as one body. The undoped stacks' and crystalline oxides' values were calculated beforehand in the DFT code, with the same PAW files. A threshold shift is the vacuum step of a blank, which is the same stack with a layer of HfO₂, less this stack's.", "check_against_measurements": "This method missed its check: for six elements, differences between mean shifts were 0.32 V off, where 0.25 was allowed and predicting no change gives 0.44. That supports a large change's direction, and not its size. The other quantities are unchecked. No measured shift was compared for Be. No measured shift was compared for U.", "limits": "There is no silicon channel, gate metal or fixed charge, and the layer was put at the interface by hand. The potentials have no explicit long-range electrostatics. PET-MAD's energies favour large dipoles more than r²SCAN's do, so it probably exaggerates differences between layers. The slab's free faces can set its gap. The melt's height is fixed by an assumed volume for each oxide, which the added thickness mostly repeats.", "note": "This is one small glass. Its step scatters from glass to glass by 0.6 to 1.2 V, depending on the layer, so only the mean of many is a prediction. A state's shares are as the DFT code divides it among the atoms, and another division would give other shares.", "zero_of_the_shifts": "The blank only adds HfO₂ to HfO₂, which should shift nothing, yet its vacuum step lies 0.26 ± 0.05 V from that of the stack with no layer, for an unknown cause. So the zero of these shifts is unsure by about that much, and those from the blank were mostly more negative than the measured ones. This layer's mean shift is negative from the blank and positive from the stack with no layer, so the calculation doesn't show which way it moves a threshold.", "threshold_shift_of_all_cells_V": {"mean": -0.044, "standard_error": 0.062, "cells": 123, "mean_from_the_stack_with_no_layer": 0.228}, "r2SCAN": {"vacuum_step_hafnia_less_silica_eV": -1.557, "slab_gap_eV": 1.807, "highest_filled_state_shares": {"Si": 0.02, "O": 0.76, "Hf": 0.01, "U": 0.22, "Be": 0.0}, "lowest_empty_state_shares": {"Si": 0.0, "O": 0.1, "Hf": 0.0, "U": 0.89, "Be": 0.0}, "threshold_shift_V": -0.356, "largest_force_left_eV_per_angstrom": 0.241, "dopants": {"Be": {"effective_coordination_number": 2.99, "oxygen_bond_angstrom": 1.547, "share_of_its_oxygens_on_Si": 0.0, "share_of_its_oxygens_on_Hf": 0.8}, "U": {"effective_coordination_number": 4.89, "oxygen_bond_angstrom": 2.036, "share_of_its_oxygens_on_Si": 0.22, "share_of_its_oxygens_on_Hf": 0.56}}, "Si_O_Si_bridges": 45, "oxygens_on_one_Si": 6, "O_O_bonds": 0}, "structure_from_the_learned_potentials": {"cell_angstrom": [10.5, 10.5, 30.0], "elements": "Si Si O O O O Si Si O Si Si Si O O Si O O O O O Si Si Si O Si Si O O Si Si O Si O O O O O Si Si O O O O O O O O O O O Si O Si O O O Si O O O Si O O O O O O O O Si Si O O O O O O O O Hf Hf O Hf Hf O O Hf O O Hf Hf O O O Hf O O O O O O O Hf O O Hf Hf Hf Hf O O Hf Hf O O O Hf Hf O O O O O O Hf O O Hf Hf O O O O Hf O O Hf O O O Hf O Hf O O U O Be O O U O O O O U Be O O U O O O O O O O U O O U O", "tags": "0101000101110111110101010110000011101111000110111011010110100001100110101222221122222221122112121212111111122221122122211121221212122111112211111111111111111111111111111111", "positions_angstrom": [[0.085, 1.847, 6.365], [1.065, 8.178, 9.403], [5.733, 1.923, 9.028], [1.577, 1.65, 10.633], [9.48, 2.924, 5.734], [9.494, 8.159, 6.305], [8.336, 3.964, 6.361], [2.011, 8.802, 12.138], [6.788, 7.422, 6.076], [3.106, 2.003, 11.1], [6.955, 1.702, 10.005], [4.508, 10.241, 12.219], [6.843, 3.628, 5.786], [2.871, 7.482, 11.79], [4.438, 7.438, 11.392], [3.078, 2.407, 12.645], [4.865, 6.054, 12.091], [6.916, 6.406, 13.453], [8.656, 5.58, 6.257], [9.378, 6.891, 13.441], [0.212, 9.227, 6.656], [0.141, 2.153, 11.212], [4.4, 2.756, 8.633], [9.662, 0.833, 11.28], [8.275, 7.118, 6.737], [8.807, 7.428, 9.847], [1.346, 9.137, 10.688], [4.267, 8.167, 5.294], [3.259, 9.254, 6.044], [3.869, 7.798, 8.412], [1.657, 8.867, 5.933], [5.261, 3.991, 6.047], [7.666, 1.959, 13.395], [8.173, 6.495, 11.016], [8.482, 9.685, 21.094], [4.216, 2.88, 5.422], [5.175, 8.783, 11.938], [7.074, 0.476, 13.672], [8.258, 6.064, 12.604], [3.652, 3.123, 10.014], [1.594, 2.156, 5.816], [10.28, 0.24, 6.169], [2.362, 7.375, 8.84], [4.704, 7.614, 9.791], [3.008, 9.913, 12.788], [8.092, 7.309, 8.357], [8.293, 1.511, 9.126], [4.146, 0.718, 10.955], [7.056, 2.954, 11.016], [3.715, 9.208, 7.615], [7.289, 3.311, 12.579], [8.738, 8.949, 10.422], [5.203, 6.975, 5.973], [8.438, 4.452, 12.658], [8.313, 3.641, 7.942], [8.167, 9.905, 12.919], [8.474, 10.251, 11.31], [0.012, 2.103, 7.967], [10.391, 7.087, 9.693], [4.516, 6.73, 7.413], [3.172, 1.799, 6.093], [5.078, 5.465, 5.348], [3.427, 1.845, 7.704], [0.33, 2.943, 12.584], [9.96, 3.258, 10.198], [3.462, 0.288, 5.537], [4.916, 3.97, 7.66], [7.685, 1.931, 16.682], [7.005, 0.337, 10.888], [9.313, 2.744, 8.835], [5.557, 5.493, 13.465], [0.502, 9.185, 8.275], [7.119, 10.473, 15.185], [4.258, 4.281, 22.893], [1.782, 2.525, 24.651], [4.591, 6.03, 24.705], [9.84, 2.523, 24.706], [1.782, 6.028, 24.652], [2.947, 2.673, 21.155], [0.806, 3.467, 20.89], [3.148, 9.527, 23.178], [7.031, 9.529, 24.65], [5.736, 7.776, 24.28], [0.484, 4.272, 24.281], [4.258, 0.778, 22.894], [1.73, 7.778, 22.692], [0.483, 7.774, 24.279], [2.667, 8.852, 16.802], [5.75, 5.462, 20.349], [0.486, 0.773, 24.281], [8.399, 9.526, 23.178], [1.006, 3.452, 17.647], [9.826, 1.183, 17.918], [9.51, 0.775, 22.893], [6.539, 1.147, 20.643], [6.981, 7.774, 22.692], [4.965, 8.234, 15.45], [1.782, 9.526, 24.651], [0.3, 9.087, 20.082], [7.032, 6.029, 24.652], [8.313, 2.467, 21.104], [2.867, 9.441, 21.028], [7.569, 4.255, 20.327], [3.712, 2.519, 18.882], [0.712, 1.568, 20.33], [1.89, 7.732, 20.376], [0.44, 5.458, 18.576], [3.147, 6.03, 23.178], [5.733, 0.776, 24.28], [4.59, 9.526, 24.705], [7.028, 2.526, 24.65], [5.479, 7.336, 20.778], [8.296, 6.378, 16.754], [9.841, 6.024, 24.703], [1.731, 4.277, 22.695], [0.898, 8.479, 13.236], [8.397, 2.524, 23.179], [8.398, 6.024, 23.178], [4.588, 2.53, 24.706], [8.207, 8.111, 15.831], [1.946, 4.53, 19.739], [9.176, 6.667, 18.512], [9.508, 4.272, 22.894], [2.332, 0.566, 18.236], [3.148, 2.529, 23.178], [6.98, 0.776, 22.694], [5.52, 0.453, 13.243], [5.733, 4.278, 24.281], [2.971, 0.845, 20.098], [6.978, 4.278, 22.695], [6.98, 7.938, 19.829], [1.731, 0.779, 22.693], [9.509, 7.775, 22.891], [9.014, 7.767, 20.211], [5.812, 2.998, 20.438], [3.366, 6.286, 21.04], [9.7, 0.298, 19.81], [0.654, 0.52, 13.59], [4.259, 7.778, 22.891], [9.84, 9.524, 24.705], [2.73, 2.489, 17.15], [0.307, 6.519, 20.497], [4.062, 4.199, 20.003], [9.883, 5.089, 16.766], [7.687, 0.808, 19.119], [7.917, 10.348, 17.085], [4.88, 5.488, 14.934], [1.504, 7.865, 17.015], [6.337, 6.452, 17.26], [1.698, 7.06, 18.341], [5.737, 4.43, 16.69], [2.419, 0.951, 15.85], [5.927, 3.932, 13.178], [7.503, 4.661, 15.776], [10.12, 2.496, 15.432], [9.364, 3.027, 17.099], [2.363, 10.334, 16.888], [0.379, 7.628, 15.999], [6.045, 9.63, 17.538], [1.482, 2.043, 14.136], [2.254, 3.42, 15.163], [9.789, 10.14, 15.705], [4.88, 0.308, 20.15], [9.791, 4.085, 19.675], [8.934, 9.253, 18.391], [7.492, 4.108, 18.322], [4.24, 4.892, 18.027], [9.826, 8.614, 14.539], [4.322, 7.885, 19.094], [8.296, 6.006, 21.119], [4.714, 8.049, 17.192], [4.692, 2.821, 16.36]]}, "structure_after_r2SCAN": {"cell_angstrom": [10.5, 10.5, 30.0], "elements": "Si Si O O O O Si Si O Si Si Si O O Si O O O O O Si Si Si O Si Si O O Si Si O Si O O O O O Si Si O O O O O O O O O O O Si O Si O O O Si O O O Si O O O O O O O O Si Si O O O O O O O O Hf Hf O Hf Hf O O Hf O O Hf Hf O O O Hf O O O O O O O Hf O O Hf Hf Hf Hf O O Hf Hf O O O Hf Hf O O O O O O Hf O O Hf Hf O O O O Hf O O Hf O O O Hf O Hf O O U O Be O O U O O O O U Be O O U O O O O O O O U O O U O", "tags": "0101000101110111110101010110000011101111000110111011010110100001100110101222221122222221122112121212111111122221122122211121221212122111112211111111111111111111111111111111", "positions_angstrom": [[0.085, 1.847, 6.365], [1.058, 8.17, 9.413], [5.733, 1.923, 9.028], [1.582, 1.603, 10.604], [9.48, 2.924, 5.734], [9.494, 8.159, 6.305], [8.336, 3.964, 6.361], [2.056, 8.757, 12.201], [6.788, 7.422, 6.076], [3.105, 1.979, 11.059], [6.96, 1.738, 9.998], [4.534, 10.266, 12.195], [6.843, 3.628, 5.786], [2.947, 7.48, 11.812], [4.505, 7.462, 11.391], [3.083, 2.37, 12.612], [4.963, 6.108, 12.13], [7.027, 6.452, 13.474], [8.656, 5.58, 6.257], [9.463, 7.055, 13.248], [0.212, 9.227, 6.656], [0.151, 2.108, 11.182], [4.4, 2.756, 8.633], [9.666, 0.807, 11.249], [8.275, 7.118, 6.737], [8.796, 7.441, 9.828], [1.293, 9.044, 10.786], [4.267, 8.167, 5.294], [3.259, 9.254, 6.044], [3.869, 7.798, 8.412], [1.657, 8.867, 5.933], [5.261, 3.991, 6.047], [7.72, 2.019, 13.347], [8.129, 6.508, 10.971], [8.312, 9.82, 21.084], [4.216, 2.88, 5.422], [5.222, 8.819, 11.934], [7.084, 0.561, 13.638], [8.32, 6.132, 12.552], [3.644, 3.121, 10.01], [1.594, 2.156, 5.816], [10.28, 0.24, 6.169], [2.362, 7.375, 8.84], [4.719, 7.635, 9.787], [3.035, 9.931, 12.776], [8.092, 7.309, 8.357], [8.293, 1.515, 9.125], [4.153, 0.706, 10.917], [7.076, 3.007, 10.995], [3.715, 9.208, 7.615], [7.361, 3.384, 12.546], [8.712, 8.959, 10.412], [5.203, 6.975, 5.973], [8.526, 4.517, 12.621], [8.313, 3.641, 7.942], [8.147, 9.958, 12.909], [8.45, 10.265, 11.285], [0.012, 2.103, 7.967], [10.377, 7.084, 9.688], [4.516, 6.73, 7.413], [3.172, 1.799, 6.093], [5.078, 5.465, 5.348], [3.427, 1.845, 7.704], [0.361, 2.841, 12.591], [9.969, 3.238, 10.206], [3.462, 0.288, 5.537], [4.916, 3.97, 7.66], [7.927, 2.079, 16.7], [6.99, 0.379, 10.889], [9.313, 2.744, 8.835], [5.662, 5.558, 13.498], [0.502, 9.185, 8.275], [7.138, 10.656, 15.186], [4.164, 4.357, 22.913], [1.688, 2.601, 24.671], [4.496, 6.106, 24.724], [9.746, 2.599, 24.725], [1.688, 6.104, 24.671], [2.887, 2.723, 21.142], [0.84, 3.443, 20.863], [3.054, 9.603, 23.198], [6.936, 9.605, 24.669], [5.642, 7.852, 24.299], [0.39, 4.349, 24.3], [4.164, 0.854, 22.914], [1.636, 7.854, 22.712], [0.389, 7.85, 24.299], [2.622, 8.682, 16.623], [5.641, 5.541, 20.489], [0.392, 0.85, 24.3], [8.304, 9.602, 23.197], [1.193, 3.132, 17.587], [9.933, 1.036, 17.913], [9.416, 0.851, 22.913], [6.556, 1.168, 20.657], [6.887, 7.85, 22.712], [5.058, 8.313, 15.39], [1.688, 9.602, 24.671], [0.156, 9.134, 20.15], [6.938, 6.105, 24.672], [8.259, 2.533, 21.119], [2.827, 9.507, 21.021], [7.424, 4.316, 20.404], [3.708, 2.562, 18.861], [0.737, 1.55, 20.268], [1.783, 7.842, 20.448], [0.371, 5.633, 18.752], [3.053, 6.106, 23.198], [5.639, 0.852, 24.3], [4.496, 9.602, 24.724], [6.934, 2.602, 24.669], [5.3, 7.431, 20.787], [8.612, 6.545, 16.594], [9.747, 6.1, 24.722], [1.636, 4.353, 22.714], [1.128, 8.385, 13.465], [8.303, 2.6, 23.199], [8.304, 6.101, 23.197], [4.494, 2.606, 24.726], [8.21, 8.205, 15.5], [1.916, 4.568, 19.692], [9.082, 6.72, 18.53], [9.414, 4.348, 22.914], [2.607, 0.42, 18.135], [3.054, 2.605, 23.197], [6.886, 0.852, 22.713], [5.528, 0.512, 13.222], [5.639, 4.354, 24.301], [3.024, 0.89, 20.022], [6.884, 4.354, 22.715], [6.853, 7.985, 19.888], [1.636, 0.855, 22.713], [9.415, 7.852, 22.91], [8.832, 7.829, 20.215], [5.736, 3.016, 20.516], [3.243, 6.396, 21.038], [9.662, 0.337, 19.844], [0.579, 0.382, 13.549], [4.165, 7.854, 22.911], [9.746, 9.6, 24.724], [3.013, 2.328, 16.979], [0.204, 6.576, 20.567], [4.04, 4.245, 19.97], [10.08, 5.073, 16.924], [7.682, 0.942, 19.066], [7.913, 10.488, 17.082], [5.022, 5.546, 14.993], [1.395, 7.812, 16.988], [6.572, 6.637, 17.146], [1.603, 7.206, 18.428], [5.981, 4.532, 16.734], [2.534, 0.782, 15.728], [6.024, 4.0, 13.203], [7.756, 4.814, 15.811], [10.277, 2.488, 15.39], [9.734, 2.976, 17.173], [2.463, 10.182, 16.79], [0.107, 7.53, 16.132], [6.057, 9.641, 17.464], [1.531, 1.912, 14.081], [2.389, 3.256, 15.163], [9.854, 10.14, 15.742], [4.901, 0.31, 20.195], [9.829, 3.997, 19.569], [8.783, 9.262, 18.384], [7.239, 4.186, 18.42], [4.447, 5.005, 18.046], [9.878, 8.747, 14.445], [4.314, 7.893, 18.983], [8.232, 6.043, 21.123], [4.786, 8.006, 17.104], [4.924, 2.862, 16.406]]}, "run_times": ["melt and quench of 2 cells with the learned potential PET-MAD, 64 runs (172 atoms): 2,895 to 4,950 s each on 4 vCPUs (AMD EPYC, Intel Xeon).", "r²SCAN relaxation, 128 runs (172 atoms): 465 to 4,455 s each on 16 vCPUs (AMD EPYC, Intel Xeon).", "HSE06 single point, 4 runs (172 atoms): 569 to 924 s each on 16 vCPUs (AMD EPYC)."]}